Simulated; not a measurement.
{"formula": "MnInTeO6", "space_group": "Pc", "property": "piezoelectric response", "method": {"name": "r²SCAN+U (U = 1.7 eV on Mn), from the Berry phases and stresses of strained cells, the Born charges and the vibrations at Γ, at 0 K, with those charges from Berry phases, and with the electronic permittivity in HSE06, in its magnetic order", "program": "dft", "known_error": "In our tests of r²SCAN on three crystals like wurtzite, d₃₃ was 2 to 20% from the measured one, and a soft crystal's coefficients, or those whose electrons' and atoms' parts largely cancel, can be much further off; none of those tests was on a magnet."}, "notes": ["Perturbation theory here doesn't take r²SCAN with spin, so the electronic permittivity, on which k² and g rest in part, is HSE06's. In our tests HSE06's electronic permittivity was 5% below the measured one in MnO, and 7 to 25% below PBEsol+U's in four oxides.", "The coefficients are the independent ones of one domain, in Voigt's notation, with x along a and y in the plane of a and b. e is for a held strain, and d for a free crystal. Both change sign in the inverted crystal.", "The values leave out spin–orbit coupling.", "The remaining notes are on the crystal's structure and ground state.", "In our tests on oxides, the gap in r²SCAN with a U missed measured ones by 0.5 eV on average, and was about as often too wide as too narrow.", "r²SCAN+U can choose the wrong magnetic order, or give one to a crystal that really has none.", "With a U, an order of the d orbitals can distort a crystal far more than it really does."], "caution": "The crystal's structure or ground state is in some doubt; see the notes after the results.", "structure": {"cell": {"a": 4.721, "b": 4.724, "c": 10.329, "beta": 115.04}, "sites": [["Mn", "2a", 0, 0.2396, 0], ["In", "2a", 0.3366, 0.2671, 0.3326], ["Te", "2a", 0.6701, 0.2392, 0.666], ["O", "2a", 0.016, 0.4121, 0.8322], ["O", "2a", 0.3342, 0.0458, 0.5136], ["O", "2a", 0.3824, 0.4753, 0.1626], ["O", "2a", 0.6484, 0.0468, 0.8238], ["O", "2a", 0.7286, 0.4389, 0.5169], ["O", "2a", 0.9615, 0.0546, 0.1574]], "relaxed_in": "r²SCAN+U (U = 1.7 eV on Mn)", "starting_structure": "a calculated one from the Alexandria database"}, "values": {"largest_longitudinal_e_C_per_m2": 0.68, "largest_longitudinal_d_pC_per_N": 5.8, "largest_shear_d_pC_per_N": 9.2, "size_of_hydrostatic_d_pC_per_N": 3.3, "largest_longitudinal_g_mV_m_per_N": 44.5, "largest_thickness_coupling_k2_percent": 1.1, "largest_shear_thickness_coupling_k2_percent": 4.6, "largest_clamped_film_e31f_C_per_m2": 1.15, "largest_harvesting_figure_GPa": 10.8, "e_C_per_m2": {"e11": -0.1, "e12": 0.04, "e13": -0.17, "e15": -0.15, "e24": -0.1, "e26": -0.32, "e31": -0.7, "e32": -0.7, "e33": 0.68, "e35": 0.1}, "d_pC_per_N": {"d11": -0.6, "d12": 1.1, "d13": -0.7, "d15": -1.9, "d24": -2.0, "d26": -2.9, "d31": -4.5, "d32": -4.5, "d33": 5.7, "d35": 2.4}, "elastic_constants_GPa": {"C11": 214, "C12": 136, "C13": 150, "C22": 210, "C23": 146, "C33": 358, "C44": 83.0, "C55": 82.8, "C66": 123, "C15": 3.3, "C25": 2.8, "C35": -13.2, "C46": -20.8}}, "ground_state": {"method": "r²SCAN+U", "program": "dft", "energy_above_hull_meV_per_atom": 36, "magnetic_order": "antiferromagnetic", "kind_of_order_is_decided_in_this_method": false}, "notes_on_the_results": {"notes": ["The longitudinal e is largest in size along (x, y, z) = (0.00, 0.00, 1.00), at +0.68 C/m². Of that, +0.13 comes from the electrons with the atoms held, and +0.55 from the atoms' shifts, to which the vibration at 420 cm⁻¹ (86% O and 11% Te, by kinetic energy) gives +0.43.", "A plate's most nearly longitudinal thickness vibration has a coupling k² of up to 1.1%, with the plate's normal along (x, y, z) = (0.04, 0.00, 1.00). Along it, the static permittivity with the cell held is 13.4, and the stiffness against stretching is 356 GPa. A shear thickness vibration's k² is up to 4.6%, with the normal along (x, y, z) = (−0.57, 0.00, 0.82). Its motion is along (x, y, z) = (0.89, 0.00, 0.46), with an e of 0.59 C/m² in size and a stiffness at zero field of 60.4 GPa. The static permittivity along that normal is 13.5.", "In a film that its substrate holds in the plane, the transverse coefficient e₃₁,f, which is the charge on its faces for a stretch in the plane, is up to 1.15 C/m² in size, with the film's normal along (x, y, z) = (−0.18, 0.31, 0.93). With that normal, e₃₁,f is −1.15 C/m² for a stretch along (x, y, z) = (0.70, 0.71, −0.10), against −0.51 for one across that. Of the −1.15, −0.18 comes from the electrons with the atoms held, and −0.97 from the atoms' shifts. The harvesting figure e₃₁,f²/ε is up to 10.8 GPa, with the normal along (x, y, z) = (−0.17, 0.31, 0.94), where the film's relative permittivity is 13.9.", "In size, the largest longitudinal d is 5.8 pC/N, along (x, y, z) = (0.06, 0.00, 1.00). The largest voltage coefficient g of a plate with electrodes on its faces, which is d over the free crystal's permittivity, both along its normal, is 44.5 mV m/N, along (x, y, z) = (0.07, 0.00, 1.00). The largest shear coefficient of any cut is 9.2 pC/N in size, with the field along (x, y, z) = (−0.49, 0.00, 0.87), and the shear in a plane that contains the field. The hydrostatic coefficient, which is the polarisation that an equal pressure on all sides gives, is 3.3 pC/N in size.", "For comparison, the crystal was relaxed again and calculated wholly in PBEsol, with a U of 3.9 eV on Mn. Its volume there is 0.6% larger. Its gap on the k-mesh is then 0.77 eV. That gives a largest longitudinal e of 0.69 C/m² and d of 6.8 pC/N. That relaxation, and any run in PBEsol with phonons or Berry phases, count in this record's times, but not in its values.", "The remaining notes are on the crystal's structure and ground state.", "The crystal's relaxation began in space group P4_2nm with 18 atoms in the primitive cell, and didn't keep that symmetry.", "The magnetic order is undecided, since the lowest states are too close to rank with confidence.", "The gap depends on the order: in r²SCAN+U and on the same k-points, another state, with a net moment of 4.0 μB per formula unit, has a gap that is 0.05 eV narrower."]}, "run_times": {"this_property": ["r²SCAN+U finite-difference Γ-point phonons with their ground state (18 atoms, 120 k-points, spin-polarised): 46 min on 16 vCPUs (Intel Xeon).", "r²SCAN+U single point with Berry-phase polarisation, 64 runs (18 atoms, spin-polarised): from 25 s to 87 s (both of those: 256 k-points) on 16 vCPUs, summing to 58 min.", "HSE06 single point (18 atoms, 40 k-points, spin-polarised): 5.8 min on 16 vCPUs (Intel Xeon).", "HSE06 DFPT permittivity and Born charges with their ground state (18 atoms, 40 k-points, further k-points of its own for the field's response, spin-polarised): 8.1 min on 32 vCPUs (AMD EPYC).", "PBEsol+U single point, 5 runs (spin-polarised): from 18 s (36 atoms, 24 k-points) to 72 s (36 atoms, 96 k-points) on 16 vCPUs (AMD EPYC), summing to 3.2 min.", "PBEsol+U search for the lowest filling of the orbitals (36 atoms, 6 k-points, spin-polarised, light settings): 43 s on 4 vCPUs (AMD EPYC).", "PBEsol+U relaxation (36 atoms, 54 k-points, spin-polarised, 7 steps): 1.8 min on 16 vCPUs (AMD EPYC).", "PBEsol+U single point with band energies, 3 runs (18 atoms, 180 k-points, spin-polarised): from 23 s (bands at 30 k-points) to 56 s (bands at 262 k-points) on 16 vCPUs (AMD EPYC), summing to 1.9 min.", "PBEsol+U DFPT Γ-point phonons, permittivity and Born charges with their ground state (18 atoms, 120 k-points, further k-points of its own for the field's response, spin-polarised): 6.1 min on 16 vCPUs (Intel Xeon).", "PBEsol+U single point with Berry-phase polarisation, 9 runs (18 atoms, 196 k-points, spin-polarised): 20 to 50 s each on 16 vCPUs, summing to 4.5 min.", "Together these used 38 vCPU-hours."]}}